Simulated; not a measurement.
{"formula": "LiInW2O8", "space_group": "C2/c", "property": "surface energy and band edges", "of": {"face": "(1 3 0)", "termination": "O (out of LiO), with half a plane of O at 0.96 Å, half a plane of In2W2O2 at 1.57 Å, O at 1.89 Å, half a plane of O at 2.31 Å, O at 2.65 Å, O at 2.73 Å, Li (out of LiO) at 3.20 Å and WO at 3.35 Å beneath it as cut"}, "method": {"name": "r²SCAN on a slab, with HSE06 for the band edges that are marked so", "program": "dft", "known_error": "In our tests on ten faces, ionisation energies were on average 0.4 eV off in HSE06 and 0.8 in r²SCAN, and up to 1.1 and 1.7 too low (MgO), and seven faces' affinities 0.3 and 0.4 eV off on average, and up to 0.9 and 1.2; the surface energy is untested."}, "notes": ["The band edges are the crystal's own, and leave out the face's states in the gap.", "The cut isn't flat, but goes round some atoms.", "The cut breaks 10.4 Li–O (2.05 to 2.45 Å) and 7.8 In–O (2.22 Å) bonds per nm², for the two new faces together.", "The slab is bare and stoichiometric. A learned potential (PET-OMat) chose its cut and starting positions, from which r²SCAN relaxed it, with its middle held. A reconstruction may have been missed.", "The values leave out spin–orbit coupling.", "The remaining notes are on the crystal's structure and ground state.", "In a wide-gap oxide of Ti, V, Nb, Ta, Mo or W, the gap in r²SCAN is typically 0 to 15% below the measured edge of absorption, by our tests."], "caution": "Some of these results are doubtful; see the notes after them.", "structure": {"cell": {"a": 9.594, "b": 11.665, "c": 4.947, "beta": 90.96}, "sites": [["Li", "4e", 0, 0.1476, 0.25], ["In", "4e", 0, 0.6636, 0.25], ["W", "8f", 0.2421, 0.0899, 0.7474], ["O", "8f", 0.1288, 0.3175, 0.1038], ["O", "8f", 0.121, 0.1882, 0.5994], ["O", "8f", 0.1444, 0.4473, 0.5624], ["O", "8f", 0.1438, 0.0493, 0.0548]], "relaxed_in": "r²SCAN", "starting_structure": "a measured one from the Crystallography Open Database", "slab": {"atoms": 120, "thickness_A": 18.0, "surface_cell": {"a": 4.95, "b": 15.53, "gamma": 89.1}}}, "values": {"surface_energy_J_per_m2": 0.64, "ionisation_energy_eV": 8.61, "electron_affinity_eV": 5.02, "ionisation_energy_hse06_eV": 9.38, "electron_affinity_hse06_eV": 4.76, "gap_at_face_eV": 3.36, "filled_surface_states_above_valence_top_eV": 0.23, "tensile_surface_stress_averaged_over_directions_N_per_m": 0.5, "outer_atoms_move_out_from_slab_middle_A": {"O": 0.03}}, "ground_state": {"method": "r²SCAN", "program": "dft", "energy_above_hull_meV_per_atom": 0, "magnetic_order": "none"}, "notes_on_the_results": {"notes": ["The surface energy isn't converged with thickness: a thinner slab gives 0.71 J/m².", "The surface stress isn't converged with thickness: a thinner slab gives 0.2 N/m."]}, "run_times": {"this_property": ["The learned potential PET-OMat, first guess at the structure, which DFT may not use (24 atoms): 11 s on 4 vCPUs (Intel Xeon).", "The learned potential PET-OMat, screening and relaxations of candidate slabs, 4 runs: from 1.8 min (at most 128 atoms, 1 face) to 14 min (at most 128 atoms, 13 faces) on 16 vCPUs, summing to 24 min.", "r²SCAN relaxation in a fixed cell, 6 runs (cell with vacuum): from 25 s (48 atoms, 12 k-points, 7 steps) to 95 s (120 atoms, 8 k-points, 9 steps) on 16 vCPUs, summing to 4.8 min.", "r²SCAN single point, 8 runs (cell with vacuum): from 10 s (48 atoms, 6 k-points) to 56 s (120 atoms, 10 k-points) on 16 vCPUs (AMD EPYC), summing to 3.3 min.", "r²SCAN single point, 4 runs: from 15 s (24 atoms, 70 k-points) to 24 s (48 atoms, 6 k-points, cell with vacuum) on 4 vCPUs (AMD EPYC), summing to 81 s.", "r²SCAN single point with band energies, 3 runs (cell with vacuum): from 24 s (72 atoms, 15 k-points, bands at 22 k-points) to 1.7 min (120 atoms, 10 k-points, bands at 22 k-points) on 16 vCPUs (AMD EPYC), summing to 3.0 min.", "r²SCAN single point with band energies, 2 runs (24 atoms, bands at 1 k-point): 8 s (24 k-points) and 10 s (30 k-points) on 4 vCPUs (AMD EPYC).", "HSE06 single point with band energies (24 atoms, 24 k-points, bands at 1 k-point): 17 s on 16 vCPUs (AMD EPYC).", "HSE06 single point, 3 runs (cell with vacuum): from 40 s (48 atoms, 6 k-points) to 89 s (72 atoms, 3 k-points) on 16 vCPUs, summing to 3.0 min.", "Together these used 10 vCPU-hours.", "These runs were for 3 cuts of its faces together."]}}